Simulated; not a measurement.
{"formula": "Ge", "space_group": "P4_2/mnm", "property": "refractive index and optical absorption", "method": {"name": "r²SCAN by independent particles, moved to HSE06's gap, without excitons, local fields, phonons or spin–orbit coupling", "program": "dft", "known_error": "In our tests on 54 crystals with direct gaps over 1.2 eV, it missed the refractive index measured below the gap by 3% on average, while Abbe numbers were about a quarter too high, and absorption near the edge was often only half the measured."}, "notes": ["The onsets share the error of HSE06's gap. In our tests on 150 semiconductors to which it gave 1 to 4 eV, HSE06 missed the measured gap by 0.3 eV on average, and was up to about 1 eV too narrow in ionic ones.", "The remaining notes are on the crystal's structure and ground state.", "The gap in r²SCAN is typically 20 to 30% too narrow, by our tests."], "caution": "The crystal's structure or ground state is in some doubt; see the notes after the results.", "structure": {"cell": {"a": 5.581, "c": 10.009}, "sites": [["Ge", "4d", 0, 0.5, 0.25], ["Ge", "8j", 0.1562, 0.1562, 0.1237]], "relaxed_in": "r²SCAN", "starting_structure": "a calculated one from the Open Quantum Materials Database"}, "values": {"refractive_index_at_long_wavelengths": 3.52, "electronic_permittivity": 12.4, "refractive_index_at_589_nm": 5.13, "refractive_index_at_589_nm_by_polarisation": {"across c": 5.18, "along c": 5.04}, "birefringence_at_long_wavelengths": 0.15, "birefringence_at_589_nm": 0.137, "abbe_number": null, "onset_of_direct_absorption_at_1_per_μm_eV": 1.72, "onset_above_band_gap_eV": 0.16, "onset_of_direct_absorption_at_10_per_μm_eV": 2.04, "direct_absorption_at_589_nm_per_μm": 21, "efficiency_of_an_ideal_solar_cell_0.5_μm_thick_by_direct_absorption_percent": 26.4}, "measured": ["Measured on Ge (Fd-3m): electronic permittivity 15.9.", "Measured on Ge (diamond, Fd-3m): electronic permittivity 16 (298 K).", "Measured on Ge (cubic, Fd-3m): electronic permittivity 16.", "Measured on Ge (Fd-3m): refractive index 4.0032 (infrared material).", "Measured on Ge (diamond, Fd-3m): refractive index 4 (298 K).", "Measured on Ge (Fd-3m): refractive index 4.2 (at 2100 nm).", "Measured on Ge (Fd-3m): refractive index 4 (rounded).", "Measured on Ge (Fd-3m): refractive index 4.02 (infrared range).", "Measured on Ge (Fd-3m): refractive index 4.05 (at 3000 nm, 293 K).", "Measured on Ge (Fd-3m): refractive index 3.99 (optical region).", "Measured on Ge (Fd-3m): refractive index 4.0034 (at 9720 nm, 300 K)."], "ground_state": {"method": "r²SCAN", "program": "dft", "energy_above_hull_meV_per_atom": 112, "magnetic_order": "none"}, "notes_on_the_results": {"notes": ["Every transition is moved up by 0.35 eV, which makes the least direct gap 1.56 eV, as in HSE06. That is also its band gap.", "The transition across r²SCAN's least direct gap, at A, is allowed: its Kane energy 2|p|²/m is 1.48 eV, as a mean over polarisations (2.2 across c and 0.00 along c). Several states lie at each end, and the Kane energy is summed over those at one end.", "Some polarisation reaches 1 per μm at 1.71 eV, and at 1.84 eV all of them do, a spread of 0.14 eV. By axis, it is first reached at 1.71 eV across c and 1.84 eV along c.", "Up to 9 eV, the mean ε₂, smoothed by 0.1 eV, has peaks of 14 at 2.7 eV and 21 at 4.3 eV.", "Light of 589 nm lies above the direct gap, so the index there is the real part of a complex one, which we haven't tested and which can change fast with the wavelength. The mean index doesn't rise from 656 nm to 486, where it is 4.54 and 4.06, so it has no Abbe number.", "Sunlight (AM1.5G) offers 26.7 mA/cm² above the band gap of 1.56 eV, of which a film 500 nm thick on a mirror, with no reflection at its front, absorbs 22.7. With only the radiative loss of a perfect absorber with that gap, a film's efficiency would be 26.4%.", "The remaining notes are on the crystal's structure and ground state.", "Another structure of this formula, a measured one (COD 9011999) in space group Fd-3m, lies 111 meV per atom below the crystal."]}, "run_times": {"this_property": ["HSE06 single point with band energies (12 atoms, 75 k-points, bands at 7 k-points): 60 s on 16 vCPUs (Intel Xeon).", "r²SCAN single point with independent-particle optics (12 atoms, 75 k-points, 141 bands, k·p interpolation between the k-points): 72 s on 4 vCPUs (Intel Xeon).", "r²SCAN single point with independent-particle optics (12 atoms, 75 k-points, 1 k-point for the optics, 19 empty bands): 23 s on 4 vCPUs (Intel Xeon).", "Together these used 22 vCPU-minutes."]}}